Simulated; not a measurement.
{"formula": "BaCa6O(AsO4)4", "space_group": "R-3m", "property": "electric field gradients and quadrupole couplings", "method": {"name": "r²SCAN", "program": "dft", "known_error": "In our tests on 74 crystals, 83 quadrupole couplings of various elements lay typically 10% from the measured ones, and within 25% four times in five, though small ones can be far off."}, "notes": ["The gradients are for atoms at rest. Vzz is the tensor's principal value of largest size. A coupling is the size of eQVzz/h, for the isotope's tabulated quadrupole moment Q (Stone, IAEA, INDC(NDS)-0833, 2021). A site's number counts its element's sites in the structure's order.", "The remaining notes are on the crystal's structure and ground state.", "The gap in r²SCAN is typically 20 to 30% too narrow, by our tests."], "values": {"sites": {"Ba": {"Vzz_1e21_V_per_m2": 18.1, "asymmetry": 0.0, "isotope": "137Ba", "quadrupole_coupling_size_MHz": 103, "highest_NQR_line_MHz": 51.7}, "Ca": {"Vzz_1e21_V_per_m2": 2.91, "asymmetry": 0.24, "isotope": "43Ca", "quadrupole_coupling_size_MHz": 2.87, "highest_NQR_line_MHz": 0.612}, "As1": {"Vzz_1e21_V_per_m2": 1.5, "asymmetry": 0.0, "Vzz_axis": "along c (towards a neighbouring O)", "isotope": "75As", "quadrupole_coupling_size_MHz": 11.3, "highest_NQR_line_MHz": 5.64}, "As2": {"Vzz_1e21_V_per_m2": 2.5, "asymmetry": 0.0, "Vzz_axis": "along c (towards a neighbouring O)", "isotope": "75As", "quadrupole_coupling_size_MHz": 18.8, "highest_NQR_line_MHz": 9.41}, "O1": {"Vzz_1e21_V_per_m2": 1.94, "asymmetry": 0.0, "isotope": "17O", "quadrupole_coupling_size_MHz": 1.2, "highest_NQR_line_MHz": 0.359}, "O2": {"Vzz_1e21_V_per_m2": 10.3, "asymmetry": 0.0, "isotope": "17O", "quadrupole_coupling_size_MHz": 6.39, "highest_NQR_line_MHz": 1.92}, "O3": {"Vzz_1e21_V_per_m2": 11.8, "asymmetry": 0.0, "isotope": "17O", "quadrupole_coupling_size_MHz": 7.31, "highest_NQR_line_MHz": 2.19}, "O4": {"Vzz_1e21_V_per_m2": 12.0, "asymmetry": 0.07, "isotope": "17O", "quadrupole_coupling_size_MHz": 7.45, "highest_NQR_line_MHz": 2.23}, "O5": {"Vzz_1e21_V_per_m2": 11.9, "asymmetry": 0.03, "isotope": "17O", "quadrupole_coupling_size_MHz": 7.38, "highest_NQR_line_MHz": 2.21}}}, "structure": {"cell": {"a": 7.249, "c": 25.952}, "sites": [["Ba", "3a", 0, 0, 0], ["Ca", "18h", 0.1535, 0.8465, 0.4373], ["As", "6c", 0, 0, 0.1343], ["As", "6c", 0, 0, 0.3171], ["O", "3b", 0, 0, 0.5], ["O", "6c", 0, 0, 0.1995], ["O", "6c", 0, 0, 0.383], ["O", "18h", 0.1252, 0.8748, 0.707], ["O", "18h", 0.1277, 0.8723, 0.116]], "relaxed_in": "r²SCAN", "starting_structure": "a guess, made by putting other elements into another crystal's structure, and relaxing or resizing it with learned potentials"}, "ground_state": {"method": "r²SCAN", "program": "dft", "energy_above_hull_meV_per_atom": 0, "magnetic_order": "none"}, "notes_on_the_results": {"notes": ["By Löwdin's projections, As1's p orbital along the axis of Vzz holds 0.70 electrons, and the two across it 0.68 each on average; As2's p orbital along the axis of Vzz holds 0.68 electrons, and the two across it 0.68 each on average. These counts move charge from anions to cations, so they compare only between sites with like neighbours, and to about 0.03 electron. In our tests an imbalance of under 0.2 electron followed the gradient poorly."]}, "run_times": {"this_property": ["r²SCAN single point with electric field gradients (28 atoms, 108 k-points): 20 s on 4 vCPUs (AMD EPYC).", "r²SCAN single point (28 atoms, 108 k-points): 29 s on 4 vCPUs (AMD EPYC).", "Together these used 3.3 vCPU-minutes."]}}